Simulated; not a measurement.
{"formula": "Au4GaSn2Sb", "space_group": "P2/m", "property": "relaxed structure and formation energy", "method": {"name": "r²SCAN", "program": "dft", "known_error": "On alloys and other crystals with few anions or none in our tests, it missed measured formation enthalpies by 0.05 eV per atom and volumes by 1.5% on average. Its competing phases and elements may have used any of our builds. Put on one zero, their energies agreed within 0.13 meV per atom in nine of ten, but about one magnetic run in fifty ended in another state."}, "notes": ["The values with spin–orbit coupling rest on a further run, with no atom moved. All the others leave it out.", "The hull is built from a list of measured and predicted phases of these elements, in the same method. Most of those were relaxed by a learned potential and then loosely by DFT, which in a few left the potential's cell as it was.", "In our tests the cohesive energies of 22 transition metals missed by 0.4 eV per atom on average, and a compound carries its elements' errors in proportion.", "The states at the Fermi level are averaged over about 0.1 eV.", "A label such as Au1 counts that element's sites, in the structure's order.", "Our list of phases has no other structure of this formula, so none was compared.", "r²SCAN puts grey tin, the reference for Sn, about 0.1 eV per atom too far below white tin, the metal (against the real difference in Mehl et al., arXiv:2010.07168). So a metal's formation energy can be about 0.1 eV too high for each Sn atom, as our fit to measured intermetallics also finds, with a wide scatter. That changes its energy above the hull only where elemental Sn is a competing phase."], "caution": "Some of these results are doubtful; see the notes after them.", "values": {"formation_energy_eV_per_atom": -0.069, "energy_above_hull_meV_per_atom": 66, "cohesive_energy_eV_per_atom": 3.27, "band_gap_eV": 0.0, "states_at_fermi_level_per_eV_per_atom": 0.44, "unenhanced_sommerfeld_coefficient_mJ_per_K2_per_mol_of_atoms": 1.04, "density_g_per_cm3": 11.43, "volume_Å3_per_atom": 22.09, "magnetic_order": "none", "formation_energy_with_spin_orbit_eV_per_atom": -0.067, "band_gap_with_spin_orbit_eV": 0.0, "states_at_fermi_level_with_spin_orbit_per_eV_per_atom": 0.44, "dimensions_of_bonding": 3, "is_polar": false, "nearest_neighbours_Å": {"Au–Ga": 2.71, "Au–Sn": 2.8, "Au–Sb": 2.81}, "neighbours": {"Au1": "1 Ga at 2.74 Å, 3 Sn (2 at 2.80 and 1 at 2.90 Å) and 2 Sb at 2.81 Å", "Au2": "2 Ga at 2.71 Å, 3 Sn (1 at 2.82 and 2 at 2.90 Å) and 1 Sb at 2.83 Å", "Ga": "6 Au (4 at 2.71 and 2 at 2.74 Å) [octahedron, angles 80 to 100°]", "Sn1": "6 Au (4 at 2.80 and 2 at 2.82 Å) [octahedron, angles 84 to 96°]", "Sn2": "6 Au at 2.90 Å [octahedron]", "Sb": "6 Au (4 at 2.81 and 2 at 2.83 Å) [octahedron, angles 85 to 95°]"}, "shortest_distances_of_other_pairs_Å": {"Au–Au": 3.49, "Ga–Sn": 3.78, "Sn–Sb": 3.78, "Ga–Sb": 3.95, "Sn–Sn": 3.95}, "lowest_mixture_of_other_formulas": [{"formula": "AuSn", "space_group": "P6_3/mmc", "share_of_atoms": 0.5, "formation_energy_eV_per_atom": -0.13, "structure_is_from": "the Materials Project"}, {"formula": "Au3Ga2", "space_group": "Pnma", "share_of_atoms": 0.312, "formation_energy_eV_per_atom": -0.187, "structure_is_from": "Alexandria"}, {"formula": "AuSb2", "space_group": "Pa-3", "share_of_atoms": 0.188, "formation_energy_eV_per_atom": -0.059, "structure_is_from": "the Materials Project"}], "energy_above_that_mixture_meV_per_atom": 66}, "structure": {"cell": {"a": 6.731, "b": 4.148, "c": 6.843, "beta": 112.36}, "sites": [["Au", "2m", 0.241, 0, 0.7559], ["Au", "2n", 0.2303, 0.5, 0.232], ["Ga", "1a", 0, 0, 0], ["Sn", "1f", 0, 0.5, 0.5], ["Sn", "1g", 0.5, 0, 0.5], ["Sb", "1e", 0.5, 0.5, 0]], "relaxed_in": "r²SCAN", "before_relaxation": {"source": "a calculated one from the Alexandria database", "space_group": "P2/m", "cell": {"a": 6.987, "b": 3.83, "c": 7.144, "beta": 107.16}, "sites": [["Au", "2m", 0.242, 0, 0.7583], ["Au", "2n", 0.2332, 0.5, 0.2348], ["Ga", "1a", 0, 0, 0], ["Sn", "1f", 0, 0.5, 0.5], ["Sn", "1g", 0.5, 0, 0.5], ["Sb", "1e", 0.5, 0.5, 0]]}}, "notes_on_the_results": {"notes": ["DFT reaches this structure both by itself and after a learned potential has taken the relaxation's first steps. No distortion of lower symmetry was looked for, except any that an order of spins or orbitals brings, so the crystal may be unstable against one.", "In a separate calculation of its elastic constants at 0 K, a strain lowered the structure's energy, so it came out mechanically unstable. These values are for it undistorted.", "The formation energy is relative to fcc Au, α-Ga, grey Sn and rhombohedral Sb.", "No lower state came from starting with parallel spins."]}, "run_times": {"relaxation_and_ground_state": ["The learned potential PET-MAD, first guess at the structure, which DFT may not use (8 atoms): 14 s on 4 vCPUs (AMD EPYC).", "r²SCAN single point, 5 runs (8 atoms): from 13 s (54 k-points, spin-polarised) to 22 s (200 k-points, spin-polarised, light settings) on 4 vCPUs (AMD EPYC), summing to 84 s.", "r²SCAN single point (8 atoms, 490 k-points): 12 s on 16 vCPUs (AMD EPYC).", "r²SCAN relaxation, 2 runs (8 atoms): 13 s (210 k-points, 6 steps) and 32 s (490 k-points, 10 steps) on 16 vCPUs (AMD EPYC).", "r²SCAN relaxation, 2 runs (8 atoms): 17 s (96 k-points, 3 steps) and 21 s (80 k-points, 5 steps) on 4 vCPUs (AMD EPYC).", "r²SCAN single point with band energies (8 atoms, 240 k-points, bands at 353 k-points): 14 s on 16 vCPUs (AMD EPYC).", "r²SCAN single point with density of states (8 atoms, 120 k-points, 960-point k-mesh for the density of states): 12 s on 16 vCPUs (AMD EPYC).", "r²SCAN+SOC single point with density of states (8 atoms, 120 k-points, 960-point k-mesh for the density of states): 41 s on 16 vCPUs (AMD EPYC).", "Together these used 42 vCPU-minutes."]}}